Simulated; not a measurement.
{"formula": "C6H6NO6P", "space_group": "P2_1", "property": "refractive index and optical absorption", "method": {"name": "r²SCAN+rVV10 by independent particles, moved to HSE06's gap, without excitons, local fields, phonons or spin–orbit coupling", "program": "dft", "known_error": "In our tests on three crystals of molecules or rare-gas atoms the refractive index was 6 to 9% too high, partly because their relaxed cells are denser than the measured ones."}, "notes": ["Local fields, which are strong in a molecule or a molecular ion, would lower the index most along its bonds, and can halve the birefringence, though they hardly changed a carbonate's.", "The onsets rest on HSE06's gap, which is too narrow in such crystals, and leave out excitons, which lower a real edge and so take back much of that error, or reverse it. In our two tests, that gap lay 0.3 and 0.4 eV above the measured edge of absorption.", "Coordinates of k are in the reciprocal axes of the conventional cell.", "The remaining notes are on the crystal's structure and ground state.", "In a crystal of molecules, the gap in r²SCAN+rVV10 was typically 35 to 45% narrower than by G₀W₀ in our tests."], "structure": {"cell": {"a": 5.302, "b": 6.157, "c": 12.225, "beta": 103.23}, "sites": [["C", "2a", -0.0024, -0.0005, 0.3417], ["C", "2a", 0.0925, 0.8004, 0.385], ["C", "2a", 0.1045, 0.0964, 0.2602], ["C", "2a", 0.2917, 0.7052, 0.3453], ["C", "2a", 0.3018, 1, 0.2195], ["C", "2a", 0.3957, 0.8001, 0.2625], ["H", "2a", 0.0142, 0.7209, 0.4487], ["H", "2a", 0.1558, 0.5814, 0.6294], ["H", "2a", 0.18, 0.2056, 0.948], ["H", "2a", 0.2501, 0.5843, 0.9937], ["H", "2a", 0.3864, 0.0829, 0.1584], ["H", "2a", 0.4492, 0.2202, 0.7658], ["P", "2a", 0.0813, 0.8719, 0.9016], ["O", "2a", 0.0145, 0.3028, 0.2256], ["O", "2a", 0.1325, 0.3752, 0.0363], ["O", "2a", 0.1991, 0.0963, 0.8888], ["O", "2a", 0.3051, 0.7161, 0.9563], ["O", "2a", 0.3057, 0.4151, 0.4658], ["O", "2a", 0.419, 0.921, 0.6403], ["N", "2a", 0.4003, 0.5002, 0.3937]], "relaxed_in": "r²SCAN+rVV10", "starting_structure": "a measured one from the Crystallography Open Database"}, "values": {"refractive_index_at_long_wavelengths": 1.76, "electronic_permittivity": 3.11, "refractive_index_at_589_nm": 1.82, "refractive_index_at_589_nm_by_polarisation": {"at 51° from c": 1.62, "at 37° from a": 1.91, "along b": 1.92}, "birefringence_at_long_wavelengths": 0.267, "birefringence_at_589_nm": 0.305, "abbe_number": 16, "onset_of_direct_absorption_at_1_per_μm_eV": 3.75, "onset_above_band_gap_eV": 0.0, "onset_of_direct_absorption_at_10_per_μm_eV": 3.82, "direct_absorption_at_589_nm_per_μm": 0, "efficiency_of_an_ideal_solar_cell_0.5_μm_thick_by_direct_absorption_percent": 0.4}, "ground_state": {"method": "r²SCAN+rVV10", "program": "dft", "energy_above_hull_meV_per_atom": 345, "magnetic_order": "none"}, "notes_on_the_results": {"notes": ["Every transition is moved up by 0.85 eV, which makes the least direct gap 3.75 eV, as in HSE06. That is also its band gap.", "The transition across r²SCAN+rVV10's least direct gap, at the zone-boundary point k = (0.5, 0, 0), is allowed: its Kane energy 2|p|²/m is 1.32 eV, as a mean over polarisations.", "Some polarisation reaches 1 per μm at 3.75 eV, and at 4.02 eV all of them do, a spread of 0.27 eV. The first polarisation lies along b and the last at 21° from a, 90° apart.", "Up to 11 eV, the mean ε₂, smoothed by 0.1 eV, has peaks of 3.0 at 4.2 eV, 3.2 at 6.2 eV and 1.7 at 6.9 eV."]}, "run_times": {"this_property": ["HSE06 single point with band energies (40 atoms, 30 k-points, bands at 9 k-points): 64 s on 16 vCPUs (Intel Xeon).", "r²SCAN+rVV10 single point with independent-particle optics (40 atoms, 48 k-points, 24-point k-mesh for the optics, 172 bands, k·p interpolation between the k-points): 32 s on 16 vCPUs (AMD EPYC).", "r²SCAN+rVV10 single point with independent-particle optics (40 atoms, 48 k-points, 1 k-point for the optics, 56 empty bands): 25 s on 16 vCPUs (AMD EPYC).", "Together these used 32 vCPU-minutes."]}}